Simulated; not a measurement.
{"formula": "IrPdGa2", "space_group": "P4/mmm", "property": "orbital make-up of the electronic states", "method": {"name": "r²SCAN, with Löwdin's projections of the states", "program": "our DFT code", "known_error": "In our tests on 61 crystals, our DFT code and VASP agreed within 0.05 eV on a centre and 1 point on a share nine times in ten, but another choice of orbitals often changes a share by 10 to 60% of itself, and typically moves a centre by 0.1 eV, or by 0.3 for an early metal's d and 0.7 for a metal's p."}, "notes": ["Our DFT code projects the states on free atoms' orbitals, made orthogonal by Löwdin's method, and our own script averages over energy, so counts and shares are approximate.", "A shell's centre is the mean energy of the middle 80% of its filled states, over all its element's atoms, and its marks are the means around their 10% and 90% points. Its count includes its share of the bonds, so a formally empty shell has one too.", "Energies are from the Fermi level, and states are counted down to −12 eV, or −17 for Ga 4s and Ga 4p. A shell may have gaps between its marks, so its centre is a mean and needn't be a level. Weight in a distant band can pull a mark far out, and the centre too.", "Densities of states are of both spins, and are converged to about 5%, except beside narrow peaks and in dips. Those at the Fermi level are averaged over about 0.1 eV, so beside a steep edge they take in its tail.", "The rest of the states lies in shells that aren't named, such as most elements' outer s, or in no orbital, as between the atoms. Most metals' empty p shells aren't projected on, so their neighbours' counts and shares take in part of that weight.", "These states are calculated without spin–orbit coupling, which would split Ir 5d."], "structure": {"cell": {"a": 2.902, "c": 6.768}, "sites": [["Ir", "1a", 0, 0, 0], ["Pd", "1b", 0, 0, 0.5], ["Ga", "2h", 0.5, 0.5, 0.2416]], "relaxed_in": "r²SCAN", "starting_structure": "a calculated one from the Alexandria database"}, "values": {"filled_shells": {"Ir 5d": {"electrons_per_atom": 8.1, "centre_eV": -3.38, "lower_mark_eV": -6.3, "upper_mark_eV": -1.5}, "Pd 4d": {"electrons_per_atom": 9.3, "centre_eV": -3.77, "lower_mark_eV": -5.7, "upper_mark_eV": -2.1}, "Ga 4s": {"electrons_per_atom": 1.0, "centre_eV": -8.05, "lower_mark_eV": -10.7, "upper_mark_eV": -2.8}, "Ga 4p": {"electrons_per_atom": 2.1, "centre_eV": -4.96, "lower_mark_eV": -9.2, "upper_mark_eV": -1.3}}, "states_at_the_fermi_level_per_eV_per_atom": 0.26, "mean_states_per_eV_per_atom_in_ranges_from_the_fermi_level": {"−1.5 to 0 eV": 0.32, "−0.3 to 0 eV": 0.26, "0 to 0.3 eV": 0.24, "0 to 1.5 eV": 0.36}, "shares_at_the_fermi_level_percent": {"Ga 4p": 29, "Ga 4s": 23, "Ir 5d": 21, "Pd 4d": 18, "the rest": 8}, "states_at_the_fermi_level_per_eV_per_atom_of_its_element": {"Ir 5d": 0.22, "Pd 4d": 0.19, "Ga 4s": 0.12, "Ga 4p": 0.15}}, "ground_state": {"method": "r²SCAN", "program": "our DFT code", "energy_above_hull_meV_per_atom": 46, "magnetic_order": "none"}, "notes_on_the_results": {"notes": ["Within 1.5 eV of the Fermi level the density of states, per eV and atom and averaged over about 0.1 eV, is highest (0.63) at the lower end of that range. Within 1.5 eV of the Fermi level it is lowest (0.19) at +0.40 eV."]}, "run_times": {"this_property": ["Our DFT code, r²SCAN single point with density of states (4 atoms, 864 k-points, 5,290-point k-mesh for the density of states): 19 s on 4 vCPUs (AMD EPYC)."]}}